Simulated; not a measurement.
{"property": "hyperfine couplings of a paramagnetic defect, as ESR and ENDOR would see them", "host": "β-Si₃N₄", "formula": "Si3N4", "defect": "an interstitial Fe", "symbol": "Fe_i", "charge": 2, "spin_S": "2", "method": "Every coupling is calculated by DFT, and not measured, in the plane-wave PAW program VASP 6.6.1 (a patched build), with the tensors as in Szász, Hornos, Marsman and Gali (Phys. Rev. B 88, 075202). Each is under its method's name: the screened hybrid HSE06; DD-PBE0, an unscreened hybrid with a share of 1/ε∞ = 0.248 of exact exchange (with ε∞ from r²SCAN in our DFT code); the meta-GGA r²SCAN; or the GGA PBEsol. With less exact exchange a trapped carrier tends to spread further. The cell has 168 sites, on r²SCAN's lattice from our DFT code, with the Γ point alone, a cutoff of 400 eV and the PAW files Fe_pv, N and Si_GW. The starting structure and the spin came from an earlier search over sites, shapes and spins, in r²SCAN and HSE06 in our DFT code. HSE06 relaxed it at that spin, aiming at forces under 0.05 eV/Å. Each method was then made self-consistent at that one structure and spin, from HSE06's orbitals. The contact term includes VASP's perturbative term for the core's polarisation at Fe and N, which VASP finds with a GGA's potential in every method. It leaves out the frozen core's polarisation at Si. No zero-field splitting is given, since this method can't give one for spins on heavier atoms or on separate anions. The calculation is scalar-relativistic, with no spin–orbit coupling, and so has no g shift and no orbital term. It has no vibrations either. Nuclear spins, moments and abundances are from EasySpin's table, after Stone (IAEA INDC(NDS)-0658 and 0650).", "lab_check": "For transition-metal guests' own nuclei, the method missed its check against 28 measured couplings: HSE06's median error in a coupling's size was 39%, with 8 within 30%. DD-PBE0's was 39%, r²SCAN's 51% and PBEsol's 48%. Even the 16 d³ and d⁵ ions of V to Fe, which have little orbital moment, were all too small in size in HSE06, by 30 to 57%. The 5 d⁷ and d⁸ ions of Co, Ni and Cu, whose orbital term is left out, were all too large, by 15 to 216%. For nuclei other than transition-metal guests' own, the method passed its check against 73 measured couplings of 45 centres: HSE06's median error in a coupling's size was 7%, with 65 within 30%. DD-PBE0's was 7%, r²SCAN's 10% and PBEsol's 19%. HSE06's median error in 16 measured quadrupole couplings' sizes was 8%, and 58 of 71 centres had the point group of their source's model. Signs weren't checked, and many of the measured values were read from abstracts or from others' tables. Another 8 measured centres have no finished calculation.", "known_error": "In tests in HSE06 on a few centres, the largest coupling of the atom with the most spin changed by up to 7% in a cell twice as large (5 centres, in SiC, AlN, Si₃N₄ and HfO₂), by up to 3% with a higher cutoff and finer grids (9 centres), and by under 1% when relaxed further (10). In the first two of those tests, weaker couplings changed by up to 11% and 6%. All of those were at the Γ point. For five more centres in smaller cells of InGaZnO₄, In₂O₃ and ZnO, three of them at a mean-value point, the higher cutoff and finer grids changed none by over 4%. In narrower gaps the spin reaches further, and the errors are larger: for Se⁺ in Si, in PBEsol, 512 sites on a mesh changed the nearest Si's coupling by about 20%, and a weaker one by over a factor of two. Each PAW file was tested on a few small radicals or free ions, against all-electron X2C in PySCF in the same functional, with the coupling's operator by our own code. Each isotope below has VASP's error in a for the worst test with s-like spin, and for the worst with pure p or d spin, whose a comes from polarisation alone, where there was such a test. Those errors are percentages of the all-electron HSE06 value, and a positive one lies on the side away from zero. With p or d spin, much of r²SCAN's and PBEsol's difference from HSE06 in a is this error in the core's treatment, so b and the atoms' spins compare the functionals more fairly. The field gradients weren't tested in that way. Quadrupole couplings of B, Zn, Ga, Ge and In may be somewhat off. Searching 47 defects again, with three times the random moves, found a state that was over 0.1 eV lower at 5 of their 154 stable charges (3%), all in oxides.", "definitions": "Couplings are for H = S·A·I, with the state's whole spin S, and include the sign of the isotope's magnetic moment. The isotropic part a is the contact term. The axial part b is half of the dipolar principal value of largest size, so an axial tensor has a + 2b along its axis and a − b across it. At g = 2, 28.0 MHz splits a line by 1 mT. Vzz is the electric field gradient's principal value of largest size, and η is |Vxx − Vyy|/|Vzz|. In the methods other than HSE06, b and Vzz are from the principal values whose axes lie nearest to HSE06's. An atom's spin is the net spin, in electrons, of all the space that is nearer to it than to any other atom, so a vacancy's is shared among its neighbours. The parts by angular momentum are those within its PAW sphere, which misses much of a diffuse orbital and can take in some of a neighbour's. Places are in Å from the defect's middle. They and the axes are in the Cartesian frame of the primitive cell below. A small v is a vacancy.", "notes": ["Spin lies in the d shell of Fe. Except in high-spin d⁵ and octahedral d³, the missing orbital term can change its couplings by up to a factor of three, or even their sign.", "A list of an atom's neighbours stops at twelve, so more can lie within its range of lengths."], "structure_in_HSE06": {"in_words": "One Fe lies between the sites, with 6 N at 2.38 Å and 6 Si at 2.83 to 2.84 Å.", "atoms_as_element_x_y_z_spin": ["Fe 0.00 0.00 0.00 3.73", "N 1.30 1.86 0.72 0.04", "N 0.96 -2.05 0.72 0.04", "N -0.96 2.05 -0.72 0.04", "N -1.30 -1.86 -0.72 0.04", "N -2.26 0.20 0.71 0.04", "N 2.26 -0.20 -0.72 0.04"]}, "spin_on_all_atoms_by_element": {"HSE06": {"Fe": 3.73, "N": 0.26, "Si": 0.01}, "DD-PBE0": {"Fe": 3.73, "N": 0.26, "Si": 0.01}, "r²SCAN": {"Fe": 3.65, "N": 0.35, "Si": 0.01}, "PBEsol": {"Fe": 3.53, "N": 0.45, "Si": 0.02}}, "isotopes": {"⁵⁷Fe": {"I": "1/2", "γ/2π_MHz/T": 1.379, "natural_abundance_percent": 2.119, "tests_on_radicals": {"with pure d spin": {"all_electron_a_in_HSE06_MHz": -40.0, "VASP's_error_percent": {"HSE06": -3, "r²SCAN": 23, "PBEsol": 2}}}}, "¹⁴N": {"I": "1", "γ/2π_MHz/T": 3.078, "Q_barn": 0.02044, "natural_abundance_percent": 99.632, "tests_on_radicals": {"with s-like spin": {"all_electron_a_in_HSE06_MHz": 127, "VASP's_error_percent": {"HSE06": 2, "r²SCAN": 13, "PBEsol": 5}}, "with pure p spin": {"all_electron_a_in_HSE06_MHz": 26.2, "VASP's_error_percent": {"HSE06": 6, "r²SCAN": 67, "PBEsol": 22}}, "VASP's_error_in_b_in_HSE06_percent": 3}}, "²⁹Si": {"I": "1/2", "γ/2π_MHz/T": -8.465, "natural_abundance_percent": 4.6832, "tests_on_radicals": {"with s-like spin": {"all_electron_a_in_HSE06_MHz": -416, "VASP's_error_percent": {"HSE06": 1, "r²SCAN": -5, "PBEsol": 2}}, "with pure p spin": {"all_electron_a_in_HSE06_MHz": -145, "VASP's_error_percent": {"HSE06": 3, "r²SCAN": -15, "PBEsol": 8}}, "VASP's_error_in_b_in_HSE06_percent": -1}}}, "about_the_shells": "No symmetry was imposed on the runs. The approximate point group has those of the crystal's operations that keep the nearby atoms within 0.07 Å (0.2 Å in a flexible network, if its bonds match), and the main spins and their couplings within 15%, in HSE06 or on a mesh if one was run. Spins and tensors are averaged over it, since the supercell and its k-point often have less symmetry than the defect. Where they split like nuclei by more than that, the group found is too low. A shell is the nuclei of one element that lie about as far from the defect's middle and whose principal values match within about 5% of the largest, by symmetry or by chance. Its values are their mean, and its place, neighbours and axis are those of one of them. Only the defect's own atoms, those with the most spin and the most strongly coupled are given, and none that lies nearly as close to the defect's image in the next cell. The values are for one frozen structure, whose spin can be gathered on fewer atoms than ESR finds. A real centre that hops or tunnels between like distortions shows their average, and one on another of the host's sites may differ.", "approximate_point_group": "Ci", "shells": [{"nucleus": "⁵⁷Fe", "count": 1, "role": "the defect's own and the one with the most spin in HSE06", "place_Å": "0.00 0.00 0.00", "neighbours": "6 N at 2.38 Å", "spin_on_each_atom": {"HSE06": 3.734, "DD-PBE0": 3.733, "r²SCAN": 3.646, "PBEsol": 3.532}, "spin_in_its_sphere_in_HSE06": {"s": 0.023, "p": 0.013, "d": 3.607}, "isotropic_a_MHz": {"HSE06": -16.2, "DD-PBE0": -16.2, "r²SCAN": -11.1, "PBEsol": -10.8}, "core's_part_of_a_in_HSE06_MHz": -31.2, "axial_b_MHz": {"HSE06": 5.78, "DD-PBE0": 5.78, "r²SCAN": 5.28, "PBEsol": 5.18}, "principal_values_in_HSE06_MHz": [-22.4, -21.5, -4.6], "axis_of_b_in_HSE06": "0.85 -0.08 0.52"}, {"nucleus": "¹⁴N", "count": 6, "place_Å": "-1.30 -1.86 -0.72", "from_the_nearest_atom_with_the_most_spin_Å": 2.38, "neighbours": "3 Si at 1.76 to 1.78 Å and 1 Fe at 2.38 Å", "spin_on_each_atom": {"HSE06": 0.035, "DD-PBE0": 0.036, "r²SCAN": 0.046, "PBEsol": 0.053}, "spin_in_its_sphere_in_HSE06": {"s": 0.004, "p": 0.023}, "isotropic_a_MHz": {"HSE06": 2.48, "DD-PBE0": 2.49, "r²SCAN": 3.05, "PBEsol": 2.72}, "core's_part_of_a_in_HSE06_MHz": -0.43, "axial_b_MHz": {"HSE06": 0.79, "DD-PBE0": 0.8, "r²SCAN": 0.92, "PBEsol": 0.95}, "principal_values_in_HSE06_MHz": [4.07, 1.74, 1.64], "axis_of_b_in_HSE06": "0.55 0.79 0.27", "quadrupole_coupling_eQVzz/h_MHz": {"HSE06": -1.17, "DD-PBE0": -1.17, "r²SCAN": -1.1, "PBEsol": -0.96}, "η_in_HSE06": 0.23}, {"nucleus": "²⁹Si", "count": 2, "place_Å": "0.24 -2.72 -0.75", "from_the_nearest_atom_with_the_most_spin_Å": 2.83, "neighbours": "4 N at 1.70 to 1.77 Å", "spin_on_each_atom": {"HSE06": -0.001, "DD-PBE0": -0.001, "r²SCAN": -0.002, "PBEsol": -0.001}, "spin_in_its_sphere_in_HSE06": {"p": -0.001}, "isotropic_a_MHz": {"HSE06": -0.23, "DD-PBE0": -0.22, "r²SCAN": 0.0, "PBEsol": -0.06}, "axial_b_MHz": {"HSE06": -0.63, "DD-PBE0": -0.63, "r²SCAN": -0.61, "PBEsol": -0.59}, "principal_values_in_HSE06_MHz": [-1.49, 0.41, 0.38], "axis_of_b_in_HSE06": "-0.10 0.95 0.29"}, {"nucleus": "²⁹Si", "count": 2, "place_Å": "2.48 -1.16 0.75", "from_the_nearest_atom_with_the_most_spin_Å": 2.84, "neighbours": "4 N at 1.70 to 1.77 Å", "spin_on_each_atom": {"HSE06": 0.0, "DD-PBE0": 0.0, "r²SCAN": 0.0, "PBEsol": 0.002}, "spin_in_its_sphere_in_HSE06": {"p": -0.001}, "isotropic_a_MHz": {"HSE06": -0.14, "DD-PBE0": -0.12, "r²SCAN": 0.01, "PBEsol": 0.12}, "axial_b_MHz": {"HSE06": -0.64, "DD-PBE0": -0.64, "r²SCAN": -0.63, "PBEsol": -0.61}, "principal_values_in_HSE06_MHz": [-1.41, 0.51, 0.48], "axis_of_b_in_HSE06": "0.87 -0.40 0.28"}, {"nucleus": "²⁹Si", "count": 2, "place_Å": "-2.24 -1.56 0.75", "from_the_nearest_atom_with_the_most_spin_Å": 2.83, "neighbours": "4 N at 1.70 to 1.77 Å", "spin_on_each_atom": {"HSE06": -0.002, "DD-PBE0": -0.002, "r²SCAN": -0.003, "PBEsol": -0.002}, "spin_in_its_sphere_in_HSE06": {"p": -0.001}, "isotropic_a_MHz": {"HSE06": 0.18, "DD-PBE0": 0.2, "r²SCAN": 0.34, "PBEsol": 0.42}, "axial_b_MHz": {"HSE06": -0.64, "DD-PBE0": -0.64, "r²SCAN": -0.63, "PBEsol": -0.6}, "principal_values_in_HSE06_MHz": [-1.1, 0.84, 0.81], "axis_of_b_in_HSE06": "0.78 0.56 -0.29"}, {"nucleus": "²⁹Si", "count": 2, "place_Å": "-2.21 -1.51 -2.21", "from_the_nearest_atom_with_the_most_spin_Å": 3.47, "neighbours": "4 N at 1.72 to 1.78 Å", "spin_on_each_atom": {"HSE06": 0.002, "DD-PBE0": 0.002, "r²SCAN": 0.002, "PBEsol": 0.003}, "spin_in_its_sphere_in_HSE06": {"d": 0.001}, "isotropic_a_MHz": {"HSE06": -0.36, "DD-PBE0": -0.35, "r²SCAN": -0.34, "PBEsol": -0.6}, "axial_b_MHz": {"HSE06": -0.36, "DD-PBE0": -0.36, "r²SCAN": -0.35, "PBEsol": -0.35}, "principal_values_in_HSE06_MHz": [-1.08, 0.08, -0.07], "axis_of_b_in_HSE06": "0.64 0.42 0.65"}, {"nucleus": "²⁹Si", "count": 2, "place_Å": "-2.42 1.16 2.20", "from_the_nearest_atom_with_the_most_spin_Å": 3.47, "neighbours": "4 N at 1.72 to 1.78 Å", "spin_on_each_atom": {"HSE06": 0.002, "DD-PBE0": 0.002, "r²SCAN": 0.002, "PBEsol": 0.003}, "spin_in_its_sphere_in_HSE06": {"d": 0.001}, "isotropic_a_MHz": {"HSE06": -0.12, "DD-PBE0": -0.12, "r²SCAN": -0.06, "PBEsol": -0.21}, "axial_b_MHz": {"HSE06": -0.35, "DD-PBE0": -0.35, "r²SCAN": -0.34, "PBEsol": -0.33}, "principal_values_in_HSE06_MHz": [-0.81, 0.3, 0.14], "axis_of_b_in_HSE06": "0.67 -0.37 -0.65"}, {"nucleus": "²⁹Si", "count": 2, "place_Å": "0.20 -2.67 2.20", "from_the_nearest_atom_with_the_most_spin_Å": 3.47, "neighbours": "4 N at 1.72 to 1.78 Å", "spin_on_each_atom": {"HSE06": 0.001, "DD-PBE0": 0.001, "r²SCAN": 0.001, "PBEsol": 0.002}, "spin_in_its_sphere_in_HSE06": {"d": 0.001}, "isotropic_a_MHz": {"HSE06": 0.38, "DD-PBE0": 0.39, "r²SCAN": 0.65, "PBEsol": 0.61}, "axial_b_MHz": {"HSE06": -0.33, "DD-PBE0": -0.33, "r²SCAN": -0.32, "PBEsol": -0.31}, "principal_values_in_HSE06_MHz": [0.77, 0.64, -0.28], "axis_of_b_in_HSE06": "-0.06 0.78 -0.62"}], "agreement_between_methods": {"about": "Each is against HSE06. The overlap is 1 − Σ|s − s′|/Σ(|s| + |s′|) over all atoms, and is 1 where their spins are the same. The counts and the mean are over the shells above that have a principal value of 5 MHz or more in HSE06, and the mean is of the changes' sizes, in the principal value whose axis lies nearest to that of HSE06's largest. DD-PBE0 has nearly HSE06's share of exact exchange in this host, so their agreement is little test.", "DD-PBE0": {"overlap_of_the_atoms'_spins": 1.0, "shells_with_the_same_sign_of_a": "1 of 1", "mean_change_in_the_largest_principal_value_percent": 0}, "r²SCAN": {"overlap_of_the_atoms'_spins": 0.98, "shells_with_the_same_sign_of_a": "1 of 1", "mean_change_in_the_largest_principal_value_percent": 27}, "PBEsol": {"overlap_of_the_atoms'_spins": 0.95, "shells_with_the_same_sign_of_a": "1 of 1", "mean_change_in_the_largest_principal_value_percent": 28}}, "host_crystal": {"space_group": "P6_3/m", "primitive_cell_Å": ["0.0000 0.0000 -2.9061", "3.8027 -6.5865 0.0000", "-7.6055 0.0000 0.0000"], "supercell_matrix": [[0, 2, 1], [0, 1, -1], [-4, -1, 0]], "nearest_image_Å": 13.2}, "run_times": ["a rough start in PBEsol or PBEsol+U, an HSE06 relaxation, and the couplings in HSE06 and then in the three other methods, in VASP (169 atoms): 6,055 s on 16 vCPUs (AMD EPYC)."]}